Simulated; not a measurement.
{"formula": "YPd6P4", "space_group": "P-6m2", "property": "optical response and colour of a metal", "method": {"name": "r²SCAN", "program": "dft", "known_error": "In our tests on 21 metals, its reflectance near 633 nm missed the measured one by 4 percentage points in the median, but by 19 to 28 in copper, TiN and AuAl₂, and in an earlier test by 38 in VN."}, "notes": ["The spectrum is that of independent particles, without local fields or spin–orbit coupling. The free electrons' damping isn't calculated, but taken as 0.1 eV. The transitions between bands are smeared by 0.1 eV, and their lifetimes, which would smooth peaks and dips, are left out.", "A reflectance is a flat surface's at normal incidence, and the colour is that of its mirror reflection in daylight. They and ε are means over polarisations. The film is free-standing and has that mean ε, and the sunlight is AM1.5G. The sphere is far smaller than the wavelength, and a value for a range is a mean over photon energy. The dip is the lowest clear local minimum from 390 to 750 nm, and its place is only rough.", "The lowest plasmon is taken as the first energy at which ε₁ rises through zero with an ε₂ under 2, or under 5 if that zero is sharp. The strongest peak of energy loss can lie far higher. Over 8 eV ε₁ often grazes zero, so the plasmon can be many eV wide, and another zero could have counted. Its energy hasn't been tested against measurement."], "structure": {"cell": {"a": 7.157, "c": 3.839}, "sites": [["Y", "1a", 0, 0, 0], ["Pd", "3j", 0.5353, 0.4647, 0], ["Pd", "3k", 0.1948, 0.8052, 0.5], ["P", "1c", "1/3", "2/3", 0], ["P", "3k", 0.8157, 0.1843, 0.5]], "relaxed_in": "r²SCAN", "starting_structure": "a calculated one from the Alexandria database"}, "values": {"unscreened_plasma_energy_of_free_electrons_eV": 3.02, "least_unscreened_plasma_energy_over_polarisations_eV": 2.58, "polarisation_of_plasmon_and_onset": "along c", "lowest_plasmon_eV": 17.38, "interband_onset_eV": null, "reflectance_percent": {"450 nm": 37, "550 nm": 43, "633 nm": 50, "650 nm": 51}, "permittivity_at_633_nm": {"ε1": -1.5, "ε2": 13}, "dip_in_reflectance": {"wavelength_nm": 470, "reflectance_percent": 36}, "interband_ε2": {"0.5 eV": 74, "0.75 eV": 47, "1 eV": 42, "1.25 eV": 28, "1.5 eV": 18, "2 eV": 13, "3 eV": 11, "5 eV": 8.1}, "plasmonic_quality_−ε1/ε2_at_633_nm": 0.12, "colour_CIELAB": {"L*": 72, "a*": 3, "b*": 7, "C*": 8}, "sunlight_absorbed_by_an_opaque_piece_percent": 45, "daylight_through_a_10_nm_film_percent": 37, "width_of_hyperbolic_range_eV": 0.0, "absorption_of_a_small_sphere_in_water_um2_per_um3": {"400 to 700 nm": 18, "700 to 1350 nm": 6.4}, "mean_interband_ε2_from_800_to_2500_nm": 39}, "ground_state": {"method": "r²SCAN", "program": "dft", "energy_above_hull_meV_per_atom": 103, "magnetic_order": "none"}, "notes_on_the_results": {"notes": ["The free electrons' plasma energy is 3.02 eV (2.6 across c and 3.7 along c). The plasmon is given for light polarised along c, where the crystal conducts best. That polarisation's ε₁ first rises through zero at 2.11 eV, but with an ε₂ of 7.7 that is too damped to count as a plasmon. The lowest zero that is sharp, or has little loss, is the plasmon at 17.38 eV.", "Up to 8 eV, the mean ε₂ of the transitions between bands has a local peak of 12 at 3.7 eV. For light polarised along c, the ε₂ of the transitions between bands is already over 1 at 0.3 eV, the lowest energy that is looked at, so no onset is given. A clear window, in which it stays under 1 just above the plasmon, is looked for only where the plasmon lies under 5 eV.", "At 633 nm, depending on the polarisation, it reflects 51% across c and 47% along c, a contrast of 3 points by the unrounded values.", "The absorption of a small sphere of it in water has no strong, clear peak between 0.5 and 5 eV, but rises to 55 μm² per μm³ by 5 eV. The sphere's plasmon needs ε₁ near −3.5 and a small ε₂.", "From 7.17 eV to 8 eV, the highest that is looked at, ε₁ is negative for one polarisation and positive for another, and that is the widest of several such stretches. But to count as hyperbolic it has to be larger in size than ε₂ in both, and no such range is 0.05 eV wide. Within that stretch it comes nearest at 7.96 eV, where ε is 0.63 + 5.0i across c and −0.65 + 4.9i along c."]}, "run_times": {"this_property": ["r²SCAN single point with independent-particle optics (11 atoms, 396 k-points, 158 bands, k·p interpolation between the k-points): 95 s on 4 vCPUs (AMD EPYC)."]}}